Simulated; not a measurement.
{"formula": "PbC12N4H10Br2", "space_group": "P-1", "property": "point defect", "of": {"defect": "Br vacancy"}, "method": {"name": "HSE06 supercell at one k-point, with the atoms held where r²SCAN+rVV10 left them after a search in PBEsol, and corrected for its size", "program": "VASP 6.6.1, with our DFT code for the band gap and the permittivities, and pydefect 0.10.1 for the correction", "known_error": "Seven anion vacancies' levels were 0.5 eV from measured ones on average."}, "notes": ["Charges from +3 to −1 were calculated, in a supercell of 87 atoms whose images lie 10.3 Å apart. There, at one mean-value k-point, away from Γ, VASP relaxed 13 defect structures with PBEsol, and then, with r²SCAN+rVV10, the best at each charge that the defect held. A relaxation stops, often at its first step in the second functional, once it is predicted to gain under 4 meV more in the first or 8 meV in the second, and that gain is counted. One that runs out of steps may have up to 50 meV left. The size correction (after Kumagai and Oba) uses a static permittivity of 4.2 to 9.0 by axis.", "In such a compound of Pb, HSE06's gap may be too wide as well as too narrow, and the levels' depths err with it."], "caution": "Some of these results are doubtful; see the notes after them.", "values": {"host_band_gap_eV": 2.5, "stable_charges": [1, 0], "transition_levels": [{"charges": "+1/0", "above_valence_band_eV": null, "below_conduction_band_eV": null}]}, "structure": {"cell": {"a": 4.106, "b": 9.303, "c": 10.614, "alpha": 108.6, "beta": 94.8, "gamma": 91.84}, "sites": [["Pb", "1a", 0, 0, 0], ["C", "2i", 0.0389, 0.4074, 0.8062], ["C", "2i", 0.0929, 0.3061, 0.876], ["C", "2i", 0.1729, 0.6383, 0.3114], ["C", "2i", 0.2418, 0.5304, 0.3823], ["C", "2i", 0.2452, 0.8805, 0.2795], ["C", "2i", 0.3155, 0.7867, 0.3551], ["N", "2i", 0.0463, 0.8351, 0.1653], ["N", "2i", 0.4851, 0.5581, 0.4728], ["H", "2i", 0.088, 0.425, 0.3542], ["H", "2i", 0.1579, 0.5209, 0.8421], ["H", "2i", 0.2541, 0.3376, 0.9684], ["H", "2i", 0.3534, 0.9959, 0.3086], ["H", "2i", 0.4804, 0.8258, 0.446], ["Br", "2i", 0.4489, 0.7902, 0.8299]], "relaxed_in": "r²SCAN+rVV10", "starting_structure": "a measured one from the Crystallography Open Database"}, "ground_state": {"method": "r²SCAN+rVV10", "program": "our DFT code", "energy_above_hull_meV_per_atom": 253, "magnetic_order": "none"}, "notes_on_the_results": {"notes": ["VASP then ran HSE06 on two of the defect's structures and on the perfect cell, with the atoms held. Those are the states that were stable in r²SCAN or might become so, and the hybrid hasn't tested any other charge. The valence-band top is the perfect cell's highest level, moved by r²SCAN's step from its k-point to the true top, and the gap of 2.5 eV is HSE06's by our DFT code. These values leave out spin–orbit coupling, which narrows the ground state's gap by 0.03 eV.", "A carrier is widely spread in the hybrid. In so small a cell its exchange with itself and the size correction then make its level too deep, so that isn't settled.", "As the Fermi level rises through the gap, the defect's charge goes from +1 to 0. (+1/0) isn't settled, and came out 2.13 eV above the valence-band top and 0.37 eV below the conduction-band bottom. No negative state was found to be stable in the gap.", "Counting from the valence-band top, the study from r²SCAN+rVV10's energies, in the same gap, has (+1/0) not settled.", "At a charge of +1, its 5 nearest H (at first 2.79 to 3.13 Å away) move by under 0.05 Å on average, and its 2 nearest Pb (at first 3.00 Å away) move about 0.15 Å inwards. At a charge of 0, with one unpaired electron and 45% of the atoms' spin on two C and two N, its 5 nearest H (at first 2.79 to 3.13 Å away) move by under 0.05 Å on average, and its 2 nearest Pb (at first 3.00 Å away) move about 0.15 Å inwards.", "At a charge of 0, HSE06 leaves a force of 0.9 eV/Å, net of any in the perfect cell, on an atom, so that state might gain up to some tenths of an eV by relaxing. At a charge of 0 a carrier has a wide orbital, which in so small a cell gains up to 0.11 eV too much by exchange with itself, so it may be bound that much less. At a charge of 0 the structure wasn't relaxed in the hybrid, and may spread the electron too far in so polar a crystal, so its level may be deeper.", "The remaining notes are on the crystal's structure and ground state.", "Spin–orbit coupling narrows the gap in r²SCAN+rVV10 little, if at all. In our tests on such compounds of Pb, Bi or Po, that gap was typically 20 to 30% narrower than HSE06's, which may itself be too wide."]}, "run_times": {"this_property": ["Our DFT code, r²SCAN single point, 2 runs (29 atoms): 8 s (30 k-points) and 11 s (120 k-points) on 16 vCPUs (AMD EPYC).", "Our DFT code, r²SCAN single point with band energies, 3 runs (29 atoms, 30 k-points): from 6 s (bands at 23 k-points) to 15 s (bands at 15 k-points) on 16 vCPUs, summing to 33 s.", "Our DFT code, HSE06 single point with band energies (29 atoms, 30 k-points, bands at 3 k-points): 6.4 min on 16 vCPUs (Intel Xeon).", "Our DFT code, r²SCAN single point with band energies (29 atoms, 63 k-points, bands at 4 k-points): 8 s on 16 vCPUs (AMD EPYC).", "Our DFT code, r²SCAN DFPT Γ-point phonons, permittivity and Born charges with their ground state (29 atoms, 48 k-points, further k-points of its own for the field's response): 1.9 min on 16 vCPUs (Intel Xeon).", "pydefect, finite-size charge corrections, 13 runs: 2 to 3 s each on 4 vCPUs (AMD EPYC), summing to 35 s.", "Its runs, timed or not, include those on the perfect crystal, and the semilocal search for the defect's structures."]}}